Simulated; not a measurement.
{"series": "CH₃OH splitting across the bonds of amorphous SiBCN with 8% H", "what_changes": "the bond", "about": "These values are gathered from the members' own records, and the series may have further members that aren't given here. A pair of members is compared in the methods that have both. The methods disagree on it if two put it in opposite orders, each by more than any stated margin, and it's otherwise too close to tell if one is within that margin. Signs are counted likewise. A percentage is null where the mean size is within the margin. Agreement between methods doesn't show that they're right.", "quantities": [{"quantity": "the lowest top over the free gas, in eV", "methods_and_checks": ["Plane-wave PAW DFT in VASP 6.6.1, at Γ, in periodic amorphous cells with no surface, which a learned potential quenched or annealed and DFT relaxed. The learned potential PET-MAD searched the bonds, and r²SCAN+rVV10 repeated a few. The other methods are single points at its structures. A molecule H–Y splits across a bond M–X, to give M–Y and X–H. It reacts, with no second one to help it, and energies have no zero-point term. A top is a path's highest saddle, and its barrier counts from the lowest minimum found before it, inside the film. A lowest value is among the few bonds that DFT repeated, and a typical one is a mean over about three near the potential's median. Energies over the free gas include the strain of making room in a cell of fixed volume, which a surface would spare, and which can outweigh the bonds' own energies in a dense film or for a large molecule. At a metal, Y usually ends among several cations, of which M is only one and needn't be the nearest, so a film's different bonds can give much the same products. In a silicate X may have no second Si, so that the reaction there cuts no bridge between two Si. These reactions missed our thin check against measurements: the lowest energies of reaction were about 1.1 eV (530%) too low, the measured ones lay between our lowest and typical ones, and one of three orders was wrong. In small molecules all four functionals put such tops about 0.2 eV (15%) under CCSD(T)'s, so their agreement doesn't bound the error. A typical value is also unsure by about 0.2 eV (11 to 27%), from the choice of bonds. In films with a metal, a harder search moved values by up to 0.4 eV (about half their size), and a large molecule's typical ones by far more."], "members": [{"member": "B–C", "note": "Of the 7 bonds studied, the molecule splits at another bond first at 2. By the potential, the molecule splits at another bond first at 4 of 24 random bonds, so it may have easier ways to react.", "r²SCAN+rVV10": 0.82, "r²SCAN": 1.27, "rev-vdW-DF2": 0.89, "PBE0-D3(BJ)": 0.75}, {"member": "B–N", "note": "Of the 6 bonds studied, the molecule splits at another bond first at 1. M and X stay bonded.", "r²SCAN+rVV10": -0.73, "r²SCAN": -0.24, "rev-vdW-DF2": -0.75, "PBE0-D3(BJ)": -0.77}, {"member": "Si–C", "note": "Of the 6 bonds studied, the molecule splits at another bond first at 1. M and X stay bonded.", "r²SCAN+rVV10": -0.08, "r²SCAN": 0.36, "rev-vdW-DF2": -0.05, "PBE0-D3(BJ)": 0.07}, {"member": "Si–N", "r²SCAN+rVV10": -0.65, "r²SCAN": -0.23, "rev-vdW-DF2": -0.49, "PBE0-D3(BJ)": -0.62}], "agreement": {"margin": 0.1, "all methods": {"on_each_member's_sign": {"agree": 3, "disagree": 0, "too_close_to_tell": 1}, "on_each_pair's_order": {"agree": 5, "disagree": 0, "too_close_to_tell": 1}}, "r²SCAN against r²SCAN+rVV10": {"on_each_member's_sign": {"agree": 3, "disagree": 0, "too_close_to_tell": 1}, "on_each_pair's_order": {"agree": 5, "disagree": 0, "too_close_to_tell": 1}, "mean_difference": 0.45, "mean_absolute_difference_as_percent_of_the_mean_size": 78.9, "mean_absolute_difference_in_changes_between_members_as_percent_of_their_mean_size": 4.2}, "rev-vdW-DF2 against r²SCAN+rVV10": {"on_each_member's_sign": {"agree": 3, "disagree": 0, "too_close_to_tell": 1}, "on_each_pair's_order": {"agree": 5, "disagree": 0, "too_close_to_tell": 1}, "mean_difference": 0.06, "mean_absolute_difference_as_percent_of_the_mean_size": 12.3, "mean_absolute_difference_in_changes_between_members_as_percent_of_their_mean_size": 11.1}, "PBE0-D3(BJ) against r²SCAN+rVV10": {"on_each_member's_sign": {"agree": 3, "disagree": 0, "too_close_to_tell": 1}, "on_each_pair's_order": {"agree": 5, "disagree": 0, "too_close_to_tell": 1}, "mean_difference": 0.0175, "mean_absolute_difference_as_percent_of_the_mean_size": 12.7, "mean_absolute_difference_in_changes_between_members_as_percent_of_their_mean_size": 14.0}}}, {"quantity": "the barrier at the bond with the lowest top, in eV", "methods_and_checks": ["Plane-wave PAW DFT in VASP 6.6.1, at Γ, in periodic amorphous cells with no surface, which a learned potential quenched or annealed and DFT relaxed. The learned potential PET-MAD searched the bonds, and r²SCAN+rVV10 repeated a few. The other methods are single points at its structures. A molecule H–Y splits across a bond M–X, to give M–Y and X–H. It reacts, with no second one to help it, and energies have no zero-point term. A top is a path's highest saddle, and its barrier counts from the lowest minimum found before it, inside the film. A lowest value is among the few bonds that DFT repeated, and a typical one is a mean over about three near the potential's median. Energies over the free gas include the strain of making room in a cell of fixed volume, which a surface would spare, and which can outweigh the bonds' own energies in a dense film or for a large molecule. At a metal, Y usually ends among several cations, of which M is only one and needn't be the nearest, so a film's different bonds can give much the same products. In a silicate X may have no second Si, so that the reaction there cuts no bridge between two Si. These reactions missed our thin check against measurements: the lowest energies of reaction were about 1.1 eV (530%) too low, the measured ones lay between our lowest and typical ones, and one of three orders was wrong. In small molecules all four functionals put such tops about 0.2 eV (15%) under CCSD(T)'s, so their agreement doesn't bound the error. A typical value is also unsure by about 0.2 eV (11 to 27%), from the choice of bonds. In films with a metal, a harder search moved values by up to 0.4 eV (about half their size), and a large molecule's typical ones by far more."], "members": [{"member": "B–C", "note": "Of the 7 bonds studied, the molecule splits at another bond first at 2. By the potential, the molecule splits at another bond first at 4 of 24 random bonds, so it may have easier ways to react.", "r²SCAN+rVV10": 1.56, "r²SCAN": 1.54, "rev-vdW-DF2": 1.61, "PBE0-D3(BJ)": 1.5}, {"member": "B–N", "note": "Of the 6 bonds studied, the molecule splits at another bond first at 1. M and X stay bonded.", "r²SCAN+rVV10": 0.06, "r²SCAN": 0.06, "rev-vdW-DF2": -0.01, "PBE0-D3(BJ)": 0.01}, {"member": "Si–C", "note": "Of the 6 bonds studied, the molecule splits at another bond first at 1. M and X stay bonded.", "r²SCAN+rVV10": 1.04, "r²SCAN": 1.02, "rev-vdW-DF2": 0.86, "PBE0-D3(BJ)": 1.07}, {"member": "Si–N", "r²SCAN+rVV10": 0.43, "r²SCAN": 0.42, "rev-vdW-DF2": 0.45, "PBE0-D3(BJ)": 0.43}], "agreement": {"margin": 0.1, "all methods": {"on_each_member's_sign": {"agree": 3, "disagree": 0, "too_close_to_tell": 1}, "on_each_pair's_order": {"agree": 6, "disagree": 0}}, "r²SCAN against r²SCAN+rVV10": {"on_each_member's_sign": {"agree": 3, "disagree": 0, "too_close_to_tell": 1}, "on_each_pair's_order": {"agree": 6, "disagree": 0}, "mean_difference": -0.0125, "mean_absolute_difference_as_percent_of_the_mean_size": 1.6, "mean_absolute_difference_in_changes_between_members_as_percent_of_their_mean_size": 1.4}, "rev-vdW-DF2 against r²SCAN+rVV10": {"on_each_member's_sign": {"agree": 3, "disagree": 0, "too_close_to_tell": 1}, "on_each_pair's_order": {"agree": 6, "disagree": 0}, "mean_difference": -0.045, "mean_absolute_difference_as_percent_of_the_mean_size": 10.4, "mean_absolute_difference_in_changes_between_members_as_percent_of_their_mean_size": 15.3}, "PBE0-D3(BJ) against r²SCAN+rVV10": {"on_each_member's_sign": {"agree": 3, "disagree": 0, "too_close_to_tell": 1}, "on_each_pair's_order": {"agree": 6, "disagree": 0}, "mean_difference": -0.02, "mean_absolute_difference_as_percent_of_the_mean_size": 4.5, "mean_absolute_difference_in_changes_between_members_as_percent_of_their_mean_size": 6.3}}}, {"quantity": "the lowest energy of reaction, in eV", "methods_and_checks": ["Plane-wave PAW DFT in VASP 6.6.1, at Γ, in periodic amorphous cells with no surface, which a learned potential quenched or annealed and DFT relaxed. The learned potential PET-MAD searched the bonds, and r²SCAN+rVV10 repeated a few. The other methods are single points at its structures. A molecule H–Y splits across a bond M–X, to give M–Y and X–H. It reacts, with no second one to help it, and energies have no zero-point term. A top is a path's highest saddle, and its barrier counts from the lowest minimum found before it, inside the film. A lowest value is among the few bonds that DFT repeated, and a typical one is a mean over about three near the potential's median. Energies over the free gas include the strain of making room in a cell of fixed volume, which a surface would spare, and which can outweigh the bonds' own energies in a dense film or for a large molecule. At a metal, Y usually ends among several cations, of which M is only one and needn't be the nearest, so a film's different bonds can give much the same products. In a silicate X may have no second Si, so that the reaction there cuts no bridge between two Si. These reactions missed our thin check against measurements: the lowest energies of reaction were about 1.1 eV (530%) too low, the measured ones lay between our lowest and typical ones, and one of three orders was wrong. In small molecules all four functionals put such tops about 0.2 eV (15%) under CCSD(T)'s, so their agreement doesn't bound the error. A typical value is also unsure by about 0.2 eV (11 to 27%), from the choice of bonds. In films with a metal, a harder search moved values by up to 0.4 eV (about half their size), and a large molecule's typical ones by far more."], "members": [{"member": "B–C", "note": "M and X stay bonded.", "r²SCAN+rVV10": -2.27, "r²SCAN": -1.82, "rev-vdW-DF2": -2.22, "PBE0-D3(BJ)": -2.25}, {"member": "B–N", "note": "M and X stay bonded.", "r²SCAN+rVV10": -2.59, "r²SCAN": -2.12, "rev-vdW-DF2": -2.42, "PBE0-D3(BJ)": -2.61}, {"member": "Si–C", "note": "M and X stay bonded.", "r²SCAN+rVV10": -3.07, "r²SCAN": -2.64, "rev-vdW-DF2": -2.9, "PBE0-D3(BJ)": -3.1}, {"member": "Si–N", "r²SCAN+rVV10": -2.26, "r²SCAN": -1.87, "rev-vdW-DF2": -1.91, "PBE0-D3(BJ)": -2.27}], "agreement": {"margin": 0.1, "all methods": {"on_each_member's_sign": {"agree": 4, "disagree": 0}, "on_each_pair's_order": {"agree": 5, "disagree": 0, "too_close_to_tell": 1}}, "r²SCAN against r²SCAN+rVV10": {"on_each_member's_sign": {"agree": 4, "disagree": 0}, "on_each_pair's_order": {"agree": 5, "disagree": 0, "too_close_to_tell": 1}, "mean_difference": 0.435, "mean_absolute_difference_as_percent_of_the_mean_size": 17.1, "mean_absolute_difference_in_changes_between_members_as_percent_of_their_mean_size": 9.5}, "rev-vdW-DF2 against r²SCAN+rVV10": {"on_each_member's_sign": {"agree": 4, "disagree": 0}, "on_each_pair's_order": {"agree": 5, "disagree": 0, "too_close_to_tell": 1}, "mean_difference": 0.185, "mean_absolute_difference_as_percent_of_the_mean_size": 7.3, "mean_absolute_difference_in_changes_between_members_as_percent_of_their_mean_size": 32.7}, "PBE0-D3(BJ) against r²SCAN+rVV10": {"on_each_member's_sign": {"agree": 4, "disagree": 0}, "on_each_pair's_order": {"agree": 5, "disagree": 0, "too_close_to_tell": 1}, "mean_difference": -0.01, "mean_absolute_difference_as_percent_of_the_mean_size": 0.8, "mean_absolute_difference_in_changes_between_members_as_percent_of_their_mean_size": 5.8}}}, {"quantity": "a typical top over the free gas, in eV", "methods_and_checks": ["Plane-wave PAW DFT in VASP 6.6.1, at Γ, in periodic amorphous cells with no surface, which a learned potential quenched or annealed and DFT relaxed. The learned potential PET-MAD searched the bonds, and r²SCAN+rVV10 repeated a few. The other methods are single points at its structures. A molecule H–Y splits across a bond M–X, to give M–Y and X–H. It reacts, with no second one to help it, and energies have no zero-point term. A top is a path's highest saddle, and its barrier counts from the lowest minimum found before it, inside the film. A lowest value is among the few bonds that DFT repeated, and a typical one is a mean over about three near the potential's median. Energies over the free gas include the strain of making room in a cell of fixed volume, which a surface would spare, and which can outweigh the bonds' own energies in a dense film or for a large molecule. At a metal, Y usually ends among several cations, of which M is only one and needn't be the nearest, so a film's different bonds can give much the same products. In a silicate X may have no second Si, so that the reaction there cuts no bridge between two Si. These reactions missed our thin check against measurements: the lowest energies of reaction were about 1.1 eV (530%) too low, the measured ones lay between our lowest and typical ones, and one of three orders was wrong. In small molecules all four functionals put such tops about 0.2 eV (15%) under CCSD(T)'s, so their agreement doesn't bound the error. A typical value is also unsure by about 0.2 eV (11 to 27%), from the choice of bonds. In films with a metal, a harder search moved values by up to 0.4 eV (about half their size), and a large molecule's typical ones by far more."], "members": [{"member": "B–C", "note": "It's over 3 bonds. The potential found a path of this reaction's own at only 7 of 24 random bonds.", "r²SCAN+rVV10": 1.79, "r²SCAN": 2.26, "rev-vdW-DF2": 1.88, "PBE0-D3(BJ)": 1.75}, {"member": "B–N", "note": "It's over 3 bonds. The potential found a path of this reaction's own at only 14 of 24 random bonds. M and X stay bonded at 3 of them.", "r²SCAN+rVV10": 1.35, "r²SCAN": 1.82, "rev-vdW-DF2": 1.4, "PBE0-D3(BJ)": 1.32}, {"member": "Si–C", "note": "It's over 3 bonds. The potential found a path of this reaction's own at only 5 of 24 random bonds. M and X stay bonded at 2 of them.", "r²SCAN+rVV10": 3.77, "r²SCAN": 4.24, "rev-vdW-DF2": 3.69, "PBE0-D3(BJ)": 3.66}, {"member": "Si–N", "note": "It's over 3 bonds. The potential found a path of this reaction's own at only 9 of 24 random bonds. M and X stay bonded at 2 of them.", "r²SCAN+rVV10": 2.67, "r²SCAN": 3.14, "rev-vdW-DF2": 2.66, "PBE0-D3(BJ)": 2.6}], "agreement": {"margin": 0.1, "all methods": {"on_each_member's_sign": {"agree": 4, "disagree": 0}, "on_each_pair's_order": {"agree": 6, "disagree": 0}}, "r²SCAN against r²SCAN+rVV10": {"on_each_member's_sign": {"agree": 4, "disagree": 0}, "on_each_pair's_order": {"agree": 6, "disagree": 0}, "mean_difference": 0.47, "mean_absolute_difference_as_percent_of_the_mean_size": 19.6, "mean_absolute_difference_in_changes_between_members_as_percent_of_their_mean_size": 0.0}, "rev-vdW-DF2 against r²SCAN+rVV10": {"on_each_member's_sign": {"agree": 4, "disagree": 0}, "on_each_pair's_order": {"agree": 6, "disagree": 0}, "mean_difference": 0.0125, "mean_absolute_difference_as_percent_of_the_mean_size": 2.4, "mean_absolute_difference_in_changes_between_members_as_percent_of_their_mean_size": 7.0}, "PBE0-D3(BJ) against r²SCAN+rVV10": {"on_each_member's_sign": {"agree": 4, "disagree": 0}, "on_each_pair's_order": {"agree": 6, "disagree": 0}, "mean_difference": -0.0625, "mean_absolute_difference_as_percent_of_the_mean_size": 2.6, "mean_absolute_difference_in_changes_between_members_as_percent_of_their_mean_size": 3.3}}}, {"quantity": "a typical barrier, in eV", "methods_and_checks": ["Plane-wave PAW DFT in VASP 6.6.1, at Γ, in periodic amorphous cells with no surface, which a learned potential quenched or annealed and DFT relaxed. The learned potential PET-MAD searched the bonds, and r²SCAN+rVV10 repeated a few. The other methods are single points at its structures. A molecule H–Y splits across a bond M–X, to give M–Y and X–H. It reacts, with no second one to help it, and energies have no zero-point term. A top is a path's highest saddle, and its barrier counts from the lowest minimum found before it, inside the film. A lowest value is among the few bonds that DFT repeated, and a typical one is a mean over about three near the potential's median. Energies over the free gas include the strain of making room in a cell of fixed volume, which a surface would spare, and which can outweigh the bonds' own energies in a dense film or for a large molecule. At a metal, Y usually ends among several cations, of which M is only one and needn't be the nearest, so a film's different bonds can give much the same products. In a silicate X may have no second Si, so that the reaction there cuts no bridge between two Si. These reactions missed our thin check against measurements: the lowest energies of reaction were about 1.1 eV (530%) too low, the measured ones lay between our lowest and typical ones, and one of three orders was wrong. In small molecules all four functionals put such tops about 0.2 eV (15%) under CCSD(T)'s, so their agreement doesn't bound the error. A typical value is also unsure by about 0.2 eV (11 to 27%), from the choice of bonds. In films with a metal, a harder search moved values by up to 0.4 eV (about half their size), and a large molecule's typical ones by far more."], "members": [{"member": "B–C", "note": "It's over 3 bonds. The potential found a path of this reaction's own at only 7 of 24 random bonds.", "r²SCAN+rVV10": 2.81, "r²SCAN": 2.84, "rev-vdW-DF2": 2.82, "PBE0-D3(BJ)": 2.74}, {"member": "B–N", "note": "It's over 3 bonds. The potential found a path of this reaction's own at only 14 of 24 random bonds. M and X stay bonded at 3 of them.", "r²SCAN+rVV10": 2.27, "r²SCAN": 2.31, "rev-vdW-DF2": 2.21, "PBE0-D3(BJ)": 2.16}, {"member": "Si–C", "note": "It's over 3 bonds. The potential found a path of this reaction's own at only 5 of 24 random bonds. M and X stay bonded at 2 of them.", "r²SCAN+rVV10": 4.22, "r²SCAN": 4.24, "rev-vdW-DF2": 4.07, "PBE0-D3(BJ)": 4.09}, {"member": "Si–N", "note": "It's over 3 bonds. The potential found a path of this reaction's own at only 9 of 24 random bonds. M and X stay bonded at 2 of them.", "r²SCAN+rVV10": 2.93, "r²SCAN": 2.95, "rev-vdW-DF2": 2.86, "PBE0-D3(BJ)": 2.89}], "agreement": {"margin": 0.1, "all methods": {"on_each_member's_sign": {"agree": 4, "disagree": 0}, "on_each_pair's_order": {"agree": 5, "disagree": 0, "too_close_to_tell": 1}}, "r²SCAN against r²SCAN+rVV10": {"on_each_member's_sign": {"agree": 4, "disagree": 0}, "on_each_pair's_order": {"agree": 6, "disagree": 0}, "mean_difference": 0.0275, "mean_absolute_difference_as_percent_of_the_mean_size": 0.9, "mean_absolute_difference_in_changes_between_members_as_percent_of_their_mean_size": 1.2}, "rev-vdW-DF2 against r²SCAN+rVV10": {"on_each_member's_sign": {"agree": 4, "disagree": 0}, "on_each_pair's_order": {"agree": 5, "disagree": 0, "too_close_to_tell": 1}, "mean_difference": -0.0675, "mean_absolute_difference_as_percent_of_the_mean_size": 2.4, "mean_absolute_difference_in_changes_between_members_as_percent_of_their_mean_size": 8.2}, "PBE0-D3(BJ) against r²SCAN+rVV10": {"on_each_member's_sign": {"agree": 4, "disagree": 0}, "on_each_pair's_order": {"agree": 6, "disagree": 0}, "mean_difference": -0.0875, "mean_absolute_difference_as_percent_of_the_mean_size": 2.9, "mean_absolute_difference_in_changes_between_members_as_percent_of_their_mean_size": 5.2}}}, {"quantity": "a typical energy of reaction, in eV", "methods_and_checks": ["Plane-wave PAW DFT in VASP 6.6.1, at Γ, in periodic amorphous cells with no surface, which a learned potential quenched or annealed and DFT relaxed. The learned potential PET-MAD searched the bonds, and r²SCAN+rVV10 repeated a few. The other methods are single points at its structures. A molecule H–Y splits across a bond M–X, to give M–Y and X–H. It reacts, with no second one to help it, and energies have no zero-point term. A top is a path's highest saddle, and its barrier counts from the lowest minimum found before it, inside the film. A lowest value is among the few bonds that DFT repeated, and a typical one is a mean over about three near the potential's median. Energies over the free gas include the strain of making room in a cell of fixed volume, which a surface would spare, and which can outweigh the bonds' own energies in a dense film or for a large molecule. At a metal, Y usually ends among several cations, of which M is only one and needn't be the nearest, so a film's different bonds can give much the same products. In a silicate X may have no second Si, so that the reaction there cuts no bridge between two Si. These reactions missed our thin check against measurements: the lowest energies of reaction were about 1.1 eV (530%) too low, the measured ones lay between our lowest and typical ones, and one of three orders was wrong. In small molecules all four functionals put such tops about 0.2 eV (15%) under CCSD(T)'s, so their agreement doesn't bound the error. A typical value is also unsure by about 0.2 eV (11 to 27%), from the choice of bonds. In films with a metal, a harder search moved values by up to 0.4 eV (about half their size), and a large molecule's typical ones by far more."], "members": [{"member": "B–C", "note": "It's over 3 bonds. The potential found a path of this reaction's own at only 7 of 24 random bonds.", "r²SCAN+rVV10": 0.64, "r²SCAN": 1.08, "rev-vdW-DF2": 0.85, "PBE0-D3(BJ)": 0.58}, {"member": "B–N", "note": "It's over 3 bonds. The potential found a path of this reaction's own at only 14 of 24 random bonds. M and X stay bonded at 3 of them.", "r²SCAN+rVV10": -0.08, "r²SCAN": 0.4, "rev-vdW-DF2": 0.04, "PBE0-D3(BJ)": -0.09}, {"member": "Si–C", "note": "It's over 3 bonds. The potential found a path of this reaction's own at only 5 of 24 random bonds. M and X stay bonded at 2 of them.", "r²SCAN+rVV10": 2.82, "r²SCAN": 3.3, "rev-vdW-DF2": 2.79, "PBE0-D3(BJ)": 2.75}, {"member": "Si–N", "note": "It's over 3 bonds. The potential found a path of this reaction's own at only 9 of 24 random bonds. M and X stay bonded at 2 of them.", "r²SCAN+rVV10": 1.62, "r²SCAN": 2.07, "rev-vdW-DF2": 1.72, "PBE0-D3(BJ)": 1.52}], "agreement": {"margin": 0.1, "all methods": {"on_each_member's_sign": {"agree": 3, "disagree": 0, "too_close_to_tell": 1}, "on_each_pair's_order": {"agree": 6, "disagree": 0}}, "r²SCAN against r²SCAN+rVV10": {"on_each_member's_sign": {"agree": 3, "disagree": 0, "too_close_to_tell": 1}, "on_each_pair's_order": {"agree": 6, "disagree": 0}, "mean_difference": 0.462, "mean_absolute_difference_as_percent_of_the_mean_size": 35.9, "mean_absolute_difference_in_changes_between_members_as_percent_of_their_mean_size": 1.5}, "rev-vdW-DF2 against r²SCAN+rVV10": {"on_each_member's_sign": {"agree": 3, "disagree": 0, "too_close_to_tell": 1}, "on_each_pair's_order": {"agree": 6, "disagree": 0}, "mean_difference": 0.1, "mean_absolute_difference_as_percent_of_the_mean_size": 8.9, "mean_absolute_difference_in_changes_between_members_as_percent_of_their_mean_size": 7.6}, "PBE0-D3(BJ) against r²SCAN+rVV10": {"on_each_member's_sign": {"agree": 3, "disagree": 0, "too_close_to_tell": 1}, "on_each_pair's_order": {"agree": 6, "disagree": 0}, "mean_difference": -0.06, "mean_absolute_difference_as_percent_of_the_mean_size": 4.7, "mean_absolute_difference_in_changes_between_members_as_percent_of_their_mean_size": 2.9}}}]}